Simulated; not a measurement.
{"formula": "YVO2(SeO3)2", "space_group": "Aem2", "property": "surface energy and band edges", "of": {"face": "(0 1 1)", "terminations": ["O, with 2 O at 0.24 Å beneath it as cut", "O, with O at 0.49 Å and YV at 1.03 Å beneath it as cut"]}, "method": {"name": "r²SCAN on a slab", "program": "dft"}, "notes": ["The cut breaks 7.0 Y–O (2.31 to 2.44 Å), 3.5 V–O (1.87 to 2.43 Å) and 1.7 Se–O (1.73 Å) bonds per nm², for the two new faces together.", "The slab's two sides differ, so its energy and stress are their means, and any pair of numbers is in the order of the terminations.", "The slab is bare and stoichiometric. A learned potential (PET-OMat) chose its cut.", "The remaining notes are on the crystal's structure and ground state.", "The gap in r²SCAN is typically 20 to 30% too narrow, by our tests."], "caution": "Some of these results are doubtful; see the notes after them.", "structure": {"cell": {"a": 10.58, "b": 7.255, "c": 8.055}, "sites": [["Y", "4a", 0, 0, 0], ["V", "4b", 0.5, 0, 0.0095], ["Se", "4c", 0.2021, 0.25, 0.311], ["Se", "4c", 0.2738, 0.25, 0.8523], ["O", "4b", 0.5, 0, 0.2079], ["O", "4c", 0.1229, 0.25, 0.9269], ["O", "4c", 0.1375, 0.25, 0.5093], ["O", "4c", 0.4664, 0.25, 0.4711], ["O", "8d", 0.1122, 0.0697, 0.2433], ["O", "8d", 0.3242, 0.0626, 0.9665]], "relaxed_in": "r²SCAN", "starting_structure": "a measured one from the Crystallography Open Database", "slab": {"atoms": 72, "thickness_A": 16.2, "surface_cell": {"a": 5.42, "b": 10.58, "gamma": 90.0}}}, "values": {"mean_surface_energy_J_per_m2": null, "ionisation_energy_eV": null, "electron_affinity_eV": null}, "ground_state": {"method": "r²SCAN", "program": "dft", "energy_above_hull_meV_per_atom": 14, "magnetic_order": "none"}, "notes_on_the_results": {"notes": ["As cut, the slab seems to have an electric field inside, from a polar cut or from charge that passes between its sides, and it wasn't relaxed. Another termination of this face needn't have one. Such a field tilts a slab's levels, and makes its energy depend on its thickness. So its figures are unreliable, and none is given as a value."], "on_the_method": {"known_error": "None applies, since it gives no value."}}, "run_times": {"this_property": ["The learned potential PET-OMat, first guess at the structure, which DFT may not use (24 atoms): 14 s on 4 vCPUs (AMD EPYC).", "The learned potential PET-OMat, screening and relaxations of candidate slabs, 6 runs (at most 128 atoms): from 2.2 min (1 face) to 11 min (12 faces) on 16 vCPUs (AMD EPYC), summing to 28 min.", "r²SCAN single point, 31 runs: from 17 s (96 atoms, 2 k-points, cell with vacuum) to 8.8 min (120 atoms, 40 k-points, cell with vacuum) on 16 vCPUs (AMD EPYC), summing to 85 min.", "r²SCAN single point, 7 runs (24 atoms): from 16 s (40 k-points) to 42 s (54 k-points) on 4 vCPUs, summing to 3.8 min.", "r²SCAN relaxation in a fixed cell, 7 runs (cell with vacuum): from 94 s (144 atoms, 4 k-points, 9 steps) to 5.2 min (120 atoms, 25 k-points, 6 steps) on 16 vCPUs (AMD EPYC), summing to 22 min.", "r²SCAN single point with band energies, 3 runs (cell with vacuum): from 3.3 min (144 atoms, 6 k-points, bands at 14 k-points) to 7.5 min (120 atoms, 64 k-points, bands at 15 k-points) on 16 vCPUs (AMD EPYC), summing to 14 min.", "r²SCAN single point with band energies, 2 runs (24 atoms, bands at 1 k-point): 21 s (32 k-points) and 30 s (75 k-points) on 4 vCPUs (AMD EPYC).", "HSE06 single point with band energies (24 atoms, 75 k-points, bands at 1 k-point): 75 s on 16 vCPUs (AMD EPYC).", "HSE06 single point, 2 runs (96 atoms, 2 k-points, cell with vacuum): 1.7 to 1.9 min each on 16 vCPUs (AMD EPYC).", "Together these used 41 vCPU-hours.", "These runs were for 10 cuts of its faces together."]}}